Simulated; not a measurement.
{"formula": "TiTe", "space_group": "P-6m2", "property": "relaxed structure and formation energy", "method": {"name": "r²SCAN", "program": "dft", "known_error": "On compounds other than oxides and halides in our tests, it missed measured formation enthalpies by 0.06 eV per atom and volumes by 1.6% on average. Its competing phases and elements may have used any of our builds. Put on one zero, their energies agreed within 0.13 meV per atom in nine of ten, but about one magnetic run in fifty ended in another state."}, "notes": ["A learned potential took the relaxation's first steps, and DFT finished it. No distortion of lower symmetry was looked for, except any that an order of spins or orbitals brings, so the crystal may be unstable against one.", "The values with spin–orbit coupling rest on a further run, with no atom moved. All the others leave it out.", "The hull is built from a list of measured and predicted phases of these elements, in the same method. Most of those were relaxed by a learned potential and then loosely by DFT, which in a few left the potential's cell as it was.", "In our tests the cohesive energies of 22 transition metals missed by 0.4 eV per atom on average, and a compound carries its elements' errors in proportion.", "The formation energy is relative to ω-Ti (lower in r²SCAN than its usual form) and trigonal Te."], "caution": "Some of these results are doubtful; see the notes after them.", "structure": {"cell": {"a": 3.673, "c": 3.636}, "sites": [["Ti", "1a", 0, 0, 0], ["Te", "1d", "1/3", "2/3", 0.5]], "relaxed_in": "r²SCAN", "before_relaxation": {"source": "a calculated one from the Open Quantum Materials Database", "space_group": "P-6m2", "cell": {"a": 3.659, "c": 3.645}, "sites": [["Ti", "1a", 0, 0, 0], ["Te", "1d", "1/3", "2/3", 0.5]]}}, "values": {"formation_energy_eV_per_atom": -0.71, "energy_above_hull_meV_per_atom": 111, "cohesive_energy_eV_per_atom": 4.19, "band_gap_eV": 0.0, "states_at_fermi_level_per_eV_per_atom": 0.25, "unenhanced_sommerfeld_coefficient_mJ_per_K2_per_mol_of_atoms": 0.59, "density_g_per_cm3": 6.86, "volume_Å3_per_atom": 21.24, "magnetic_order": "none", "formation_energy_with_spin_orbit_eV_per_atom": -0.701, "band_gap_with_spin_orbit_eV": 0.0, "states_at_fermi_level_with_spin_orbit_per_eV_per_atom": 0.25, "dimensions_of_bonding": 3, "is_polar": false, "nearest_neighbours_Å": {"Ti–Te": 2.79}, "neighbours": {"Ti": "6 Te at 2.79 Å [TiTe₆ trigonal prism]", "Te": "6 Ti at 2.79 Å"}, "shortest_distances_of_other_pairs_Å": {"Ti–Ti": 3.64}, "lowest_mixture_of_other_formulas": [{"formula": "Ti5Te4", "space_group": "I4/m", "share_of_atoms": 0.562, "formation_energy_eV_per_atom": -0.788, "structure_is_from": "the Materials Project"}, {"formula": "Ti3Te4", "space_group": "C2/m", "share_of_atoms": 0.438, "formation_energy_eV_per_atom": -0.864, "structure_is_from": "the Materials Project"}], "energy_above_that_mixture_meV_per_atom": 111}, "measured": ["Measured on TiTe (P63/mmc): volume 20.34 Å³/atom (diffraction)."], "notes_on_the_results": {"notes": ["The states at the Fermi level are averaged over about 0.1 eV. Its bands overlap so little that this average may be what gives it most of them, so they and the Sommerfeld coefficient are only rough.", "Through its 6 Te, Ti shares faces with 2 Ti, edges with 6 Ti, and corners with 12 Ti (Ti–Te–Ti 135°).", "Another structure of this formula, one built by analogy with a form of ZrTe, in space group Pnma, lies 68 meV per atom below the crystal. That structure has a formation energy of −0.779 eV per atom and 22.5 Å³ per atom, and is listed with 8 atoms in its primitive cell. On its own mesh of k-points, that structure's gap is zero in r²SCAN (a full calculation may find another magnetic order, and a gap that differs by about 1 eV).", "The relaxed crystal is itself among the listed phases, one built by analogy with a form of ZrTe.", "No lower state came from starting with parallel or opposed spins.", "It has no gap, as the valence and conduction bands overlap, by at least 0.18 eV.", "With spin–orbit coupling it has no gap, as the valence and conduction bands overlap by at least 0.16 eV. Without it there is none, as they overlap by at least 0.18 eV. The two overlaps come from different k-points, so a change in them needn't all be the coupling's."]}, "run_times": {"relaxation_and_ground_state": ["The learned potential PET-MAD, first guess at the structure, which DFT may not use (2 atoms): 11 s on 4 vCPUs (AMD EPYC).", "r²SCAN single point, 8 runs: from 7 s (2 atoms, 252 k-points, spin-polarised) to 18 s (4 atoms, 864 k-points, spin-polarised, light settings) on 4 vCPUs (AMD EPYC), summing to 85 s.", "r²SCAN relaxation, 2 runs (2 atoms): 12 s (14×14×14 k-mesh, 5 steps) and 18 s (18×18×18 k-mesh, 4 steps) on 4 vCPUs (AMD EPYC).", "r²SCAN single point with band energies, 4 runs (2 atoms, 11×11×11 k-mesh): from 5 s (bands at 6 k-points) to 17 s (bands at 1,210 k-points) on 4 vCPUs (AMD EPYC), summing to 38 s.", "r²SCAN single point with density of states (2 atoms, 16×16×16 k-mesh): 13 s on 4 vCPUs (AMD EPYC).", "r²SCAN+SOC single point with density of states (2 atoms, 16×16×16 k-mesh): 13 s on 16 vCPUs (AMD EPYC).", "r²SCAN+SOC single point with band energies (2 atoms, 16×16×16 k-mesh, bands at 11 k-points): 21 s on 4 vCPUs (AMD EPYC).", "Together these used 17 vCPU-minutes."]}}